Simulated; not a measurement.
{"compound": "Hf(C9H19O4Si2)2(OSiMe3)2", "formula": "C24H56HfO10Si6", "g_per_mol": 851.7, "ligands_with_charges_guessed_from_their_bond_lengths": {"C9H19O4Si2": "C[Si](C)(C)OC(=O)C=C([O-])O[Si](C)(C)C, bound by 2 O in the start", "OSiMe3": "C[Si](C)(C)[O-], bound by 1 O in the start"}, "crystal": "This packing is hypothetical. The start is the measured structure of Zr(C9H19O4Si2)2(OSiMe3)2 (at 104 K, Pothiraja et al., 2009, doi:10.1039/b810528f; COD 7000244), with its Zr replaced by Hf. A real crystal of the compound, if there is one, may pack or join in another way, which would probably make it less volatile. As it's used here, it's in C2/c and is made of molecules, with 2 C24H56HfO10Si6 in a primitive cell.", "method": "Plane-wave PAW DFT in VASP 6.6.1, at 520 eV, without spin–orbit coupling. rev-vdW-DF2 relaxed the crystal, with its cell and in its starting symmetry unless a mode at Γ proved clearly unstable, and the free molecule. r²SCAN-D4, r²SCAN+rVV10 and, in all but the dearest crystals, PBE0-D4 are single points on those structures. The compound is taken to stay this crystal and to evaporate whole: melting, other crystal forms, the loss of a ligand and decomposition weren't calculated, so a value doesn't show that it can be sublimed. Each molecule is in a cube that keeps it over 9 Å from its images, with a dipole correction. The crystal's k-mesh is 2×2×1 for its energies, in a primitive cell of 12.1×12.1×18.8 Å, and repeats over at least 10.5 Å for its relaxation. PBE0's exact exchange is cut off at 7 Å in both phases. No larger or smaller molecule was tried in the vapour. Every method shares rev-vdW-DF2's harmonic vibrations. The crystal has no thermal expansion or disorder, which overstates the entropy of sublimation and the pressure. The gas is ideal, with one conformer and any mirror image. Above its melting point the real pressure is the liquid's, which is lower. The vibrations come from finite differences, of 0.007 Å in the gas and 0.007 Å in the crystal, in a cell of 194 atoms at one k-point, with Phonopy and no dipole–dipole correction. Imaginary modes count as real, and none as under 8 cm⁻¹. By our own approximation, each group that can turn has a weak further spring, so that its entropy tends to a free rotor's and doesn't grow without limit.", "known_errors": ["In a check against measurements, rev-vdW-DF2 met our marks for enthalpies and temperatures, but missed our mark for changes between like compounds. They're mostly halides, carbonyls, cyclopentadienyls and β-diketonates, with no amide or alkoxide. Some vibrations, single points and gases' shapes were redone after its first scores.", "On 69 measured crystals the enthalpy's mean error was 13% in rev-vdW-DF2, 13% in r²SCAN-D4, 19% in r²SCAN+rVV10 and 11% in PBE0-D4, with biases of +8%, +3%, +17% and +3%. Part of that is the measurements', as two of one compound differ by 13% on average, in the 39 that have several. In rev-vdW-DF2 the change between 92 like pairs was off by 14 kJ/mol (81% of its mean size), with the right sign in 40 of the 53 changes of 10 kJ/mol or more.", "On 29, the kelvins at which a measured pressure is reached were off by 8%, 12%, 8% and 12%, in that order of methods, and the pressures by a mean 1.0, 1.6, 1.0 and 1.7 powers of ten. For the 16 metal-organics, hypothetical packings included, log10 of the calculated pressure over the measured one averaged +1.2, +1.9, +0.1 and +2.4, and 9 M(acac)3's entropies of sublimation were 12 to 20% too high, which r²SCAN+rVV10's high enthalpies offset.", "Hypothetical packings were off by 24% in 25 enthalpies and 15% in 6 temperatures, in rev-vdW-DF2. The worst temperature, ZrBr4's, was off by -44%.", "A second DFT program, our DFT code, repeated 44 early crystals' static energies on the same structures. It differed by a mean 1.5% in r²SCAN+rVV10, but was always lower in rev-vdW-DF2: by 4 to 7% for compounds with carbon, and by up to 18% for halides.", "In small crystals, 680 eV (six tested) or finer grids (five) moved the static energies by 0.6% at most. Another 3 Å on the least vacuum and the mesh's least repeat (eleven) moved them by up to 0.3%, or 2% in SbI3. A larger cell for the vibrations moved six crystals' entropies by up to 1.6%, and their lowest optical modes by up to 7%, but in 39 whose first cell had forces of over 0.04 eV/Å it moved the entropy by up to 6%, and in 17 of those a low mode by 10 to 58%. ", "For a random 30 early molecules of over 35 atoms, a longer search of the gas's shapes, from another seed, gained at most 0.6 kJ/mol (0.3% of the static energy). "], "spin": {"net_unpaired_electrons": "0", "about": "No other spin of the crystal's own molecule was calculated."}, "sublimation": [{"change": "Hf(C9H19O4Si2)2(OSiMe3)2, crystal → Hf(C9H19O4Si2)2(OSiMe3)2, gas", "static_energy_kJ_per_mol": {"rev-vdW-DF2": 167.7, "r²SCAN-D4": 149.0, "r²SCAN+rVV10": 168.4, "PBE0-D4": 152.3, "range": "19.4 kJ/mol, 12% of their mean size"}, "enthalpy_at_298_K_kJ_per_mol": {"rev-vdW-DF2": 163.3, "r²SCAN-D4": 144.6, "r²SCAN+rVV10": 163.9, "PBE0-D4": 147.8, "range": "19.3 kJ/mol, 12% of their mean size"}, "entropy_at_298_K_and_1_bar_J_per_mol_K": 337, "zero_point_change_kJ_per_mol": -6.7}], "vapour_pressure_over_the_crystal": {"°C": [25, 100, 150, 200], "log10_Pa": {"r²SCAN-D4": [-2.7, 2.3, 4.7, 6.6], "r²SCAN+rVV10": [-6.1, -0.4, 2.3, 4.4], "PBE0-D4": [-3.3, 1.9, 4.3, 6.2]}, "K_at_which_it_is_133_Pa_(1_Torr)": {"rev-vdW-DF2": 418, "r²SCAN-D4": 369, "r²SCAN+rVV10": 419, "PBE0-D4": 378, "range": "50 K, 13% of their mean size"}}, "parts_of_the_first_static_energy_kJ_per_mol": {"parting_the_rigid_molecules_in_rev-vdW-DF2": 180.7, "their_relaxing_in_the_gas_in_rev-vdW-DF2": -13.0, "the_D4_term_of_r²SCAN-D4": 114.7, "the_D4_term_of_PBE0-D4": 181.7}, "in_rev-vdW-DF2": {"mean_bonds_Å": {"relaxed_crystal": {"Hf–O": 2.075}, "gas": {"Hf–O": 2.076}}, "crystal": {"density_g_per_cm3": 1.396, "short_contacts_between_molecules_Å": {"H···H": 2.24, "C···H": 2.82, "O···H": 2.63}, "lowest_optical_modes_at_Γ_cm-1": "19 19 25 27 29 31 32 37 38 39 41 42", "space_group": "C2/c", "hall_symbol": "-C 2yc", "cell_Å_and_degrees": [21.464, 11.075, 18.779, 90.0, 114.755, 90.0], "fractional_sites": "Hf 0.0000 0.1394 0.2500; Si 0.7352 0.6566 0.2828; Si 0.8843 0.8352 0.0389; Si 0.0614 0.3669 0.3989; O 0.6803 0.5585 0.2124; O 0.9711 0.8604 0.0732; O 0.0937 0.1093 0.2435; O 0.9729 0.9928 0.1647; O 0.0405 0.2540 0.3361; C 0.6149 0.5429 0.2014; C 0.0055 0.9401 0.1300; C 0.5750 0.4585 0.1460; C 0.7039 0.8151 0.2590; C 0.7414 0.6076 0.3808; C 0.8170 0.6372 0.2721; C 0.8629 0.7803 0.1202; C 0.3708 0.2157 0.9635; C 0.3361 0.4750 0.9917; C 0.9900 0.4811 0.3637; C 0.0734 0.3078 0.4975; C 0.1431 0.4372 0.4046; H 0.5971 0.4071 0.1129; H 0.7028 0.8429 0.2021; H 0.7394 0.8769 0.3037; H 0.6524 0.8268 0.2571; H 0.7812 0.6599 0.4278; H 0.7554 0.5114 0.3915; H 0.1923 0.1213 0.3849; H 0.8419 0.5502 0.2953; H 0.8535 0.7097 0.3033; H 0.8077 0.6422 0.2098; H 0.8989 0.7095 0.1550; H 0.8109 0.7408 0.0958; H 0.8647 0.8543 0.1602; H 0.3159 0.1914 0.9341; H 0.4001 0.1329 0.9889; H 0.3866 0.2495 0.9183; H 0.8564 0.0541 0.0300; H 0.2815 0.4655 0.9800; H 0.3386 0.4916 0.9352; H 0.9791 0.5121 0.3037; H 0.0016 0.5616 0.4017; H 0.9426 0.4405 0.3621; H 0.0265 0.2629 0.4946; H 0.0864 0.3804 0.5416; H 0.1151 0.2404 0.5191; H 0.1845 0.3696 0.4209; H 0.1606 0.5097 0.4489; H 0.1360 0.4764 0.3478"}, "gas": {"Hf(C9H19O4Si2)2(OSiMe3)2": {"search": "The learned potential OrbMol-v2 relaxed 40 shaken starts, with any groups turned, and no other isomer tried. DFT relaxed the shape that it has in the crystal's start, and the potential's lowest. The second ended lower, by 1.0 kJ/mol.", "ligand_atoms_at_bonding_distance": "Hf has 6 O", "dipole_D": 1.59, "symmetry_within_0.3_Å": {"symmetry_number": 1, "is_chiral": true}, "lowest_modes_cm-1": "16 20 22 25 25 26 29 30 31 37 39 41", "structure_Å": "Hf -0.030 0.411 0.445; Si -3.069 -2.314 3.032; Si 2.917 -2.912 -1.919; Si 3.074 3.472 -1.675; Si -2.936 -1.292 -3.161; Si -2.465 2.944 0.830; Si 2.388 0.198 3.041; O -1.645 -3.050 2.394; O 2.005 -3.343 -0.525; O 2.080 2.487 -2.684; O -1.601 -0.282 -3.568; O -1.101 -1.168 1.312; O 1.044 -1.321 -0.355; O 1.082 1.570 -0.903; O -1.118 0.069 -1.407; O -1.349 1.739 0.991; O 1.315 0.570 1.845; C -0.823 -2.409 1.553; C 1.086 -2.538 0.034; C 1.125 1.688 -2.190; C -0.817 0.278 -2.633; C 0.237 -3.122 0.993; C 0.261 1.058 -3.087; C -2.634 -0.823 4.071; C -4.216 -1.892 1.616; C -3.757 -3.696 4.082; C 1.731 -2.653 -3.341; C 3.964 -4.439 -2.167; C 3.979 -1.408 -1.606; C 4.097 4.382 -2.946; C 1.983 4.640 -0.703; C 4.145 2.418 -0.566; C -2.352 -2.763 -2.167; C -3.538 -1.812 -4.851; C -4.227 -0.283 -2.259; C -2.537 3.461 -0.976; C -4.143 2.307 1.390; C -1.941 4.397 1.897; C 1.473 -0.720 4.401; C 3.746 -0.896 2.339; C 3.126 1.791 3.706; H 0.361 -4.172 1.243; H 0.398 1.208 -4.154; H -1.857 -1.070 4.811; H -3.524 -0.479 4.623; H -2.268 0.008 3.449; H -5.198 -1.571 2.000; H -4.378 -2.765 0.964; H -3.803 -1.075 1.007; H -3.963 -4.592 3.476; H -4.699 -3.389 4.563; H -3.050 -3.980 4.877; H 1.057 -3.517 -3.456; H 2.288 -2.536 -4.285; H 1.123 -1.748 -3.195; H 4.606 -4.331 -3.056; H 3.338 -5.333 -2.308; H 4.617 -4.616 -1.299; H 4.606 -1.540 -0.711; H 3.360 -0.511 -1.463; H 4.649 -1.238 -2.466; H 4.680 3.679 -3.560; H 4.804 5.071 -2.457; H 3.460 4.973 -3.621; H 2.595 5.419 -0.219; H 1.426 4.105 0.080; H 1.258 5.146 -1.361; H 3.535 1.874 0.171; H 4.860 3.057 -0.020; H 4.728 1.685 -1.145; H -3.159 -3.509 -2.083; H -2.045 -2.470 -1.153; H -1.494 -3.254 -2.656; H -3.822 -0.939 -5.458; H -4.420 -2.467 -4.767; H -2.757 -2.365 -5.396; H -3.850 0.053 -1.282; H -5.135 -0.884 -2.090; H -4.516 0.605 -2.843; H -1.548 3.804 -1.323; H -3.255 4.282 -1.137; H -2.839 2.616 -1.616; H -4.478 1.463 0.765; H -4.911 3.095 1.329; H -4.102 1.956 2.434; H -1.869 4.101 2.956; H -2.656 5.232 1.826; H -0.952 4.772 1.586; H 1.032 -1.653 4.011; H 0.656 -0.103 4.808; H 2.144 -0.988 5.233; H 3.328 -1.830 1.928; H 4.481 -1.169 3.114; H 4.287 -0.382 1.528; H 3.662 2.336 2.912; H 3.840 1.599 4.523; H 2.336 2.454 4.093"}}}, "run_times": ["r²SCAN single point on a molecule, to choose its spin, in VASP (97 atoms): 97 s on 32 vCPUs (Intel Xeon).", "rev-vdW-DF2 relaxation of a crystal and its cell in VASP (194 atoms): 7,734 s on 16 vCPUs (Intel Xeon).", "rev-vdW-DF2 force constants of a crystal by finite differences in VASP, 6 runs (194 atoms): 4,828 to 5,850 s each on 16 vCPUs (AMD EPYC, Intel Xeon).", "phonons and free energies from the force constants, in Phonopy (194 atoms): 7 s on 4 vCPUs (Intel Xeon).", "single points on a crystal, up to r²SCAN+rVV10, in VASP (194 atoms): 2,020 s on 16 vCPUs (AMD EPYC).", "single points on a crystal, up to PBE0, in VASP (194 atoms): 7,060 s on 32 vCPUs (Intel Xeon).", "rev-vdW-DF2 single point on a molecule in its crystal's shape, in VASP (97 atoms): 299 s on 32 vCPUs (Intel Xeon).", "a search of a molecule's shapes, with the learned potential OrbMol-v2 (97 atoms): 452 s on 8 vCPUs (Intel Xeon).", "rev-vdW-DF2 relaxation of a molecule in VASP, 2 runs (97 atoms): 1,188 to 5,305 s each on 32 vCPUs (Intel Xeon).", "rev-vdW-DF2 force constants of a molecule by finite differences in VASP, 33 runs (97 atoms): 1,550 to 7,142 s each on 32 vCPUs (AMD EPYC, Intel Xeon).", "single points on a molecule, up to r²SCAN+rVV10, in VASP (97 atoms): 547 s on 32 vCPUs (Intel Xeon).", "single points on a molecule, up to PBE0, in VASP (97 atoms): 1,725 s on 32 vCPUs (Intel Xeon)."]}